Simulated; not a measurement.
{"formula": "SrCo(AsO4)(OH)", "space_group": "P2_12_12_1", "property": "surface energy and band edges", "of": {"face": "(0 1 0)", "termination": "O, with H at 0.41 Å and 2 O at 1.25 Å beneath it as cut"}, "method": {"name": "r²SCAN+U (U = 2.3 eV on Co) on a slab", "program": "dft", "known_error": "Magnets with a gap are untested, and on ten faces of other crystals ionisation energies were on average 0.8 eV too low in r²SCAN and 0.4 eV off in HSE06, and up to 1.7 and 1.1 too low. No slab in those tests had a U."}, "notes": ["The slab was started in the crystal's magnetic order, and no other was tried at the face.", "The moments are sizes, for each element's outermost atoms, however deep those lie. Each is within a sphere whose radius is about 0.4 of its atom's shortest bond, so a change in that bond at the face changes the value by that alone.", "The cut isn't flat, but goes round some atoms.", "The cut breaks 7.2 Co–O (2.15 to 2.25 Å) and 7.2 Sr–O (2.56 to 2.63 Å) bonds per nm², besides 3.6 H···O (1.80 Å) hydrogen bonds, for the two new faces together.", "In the slab's middle, the orbitals that have a U started from the crystal's own filling. Near its faces they went on from a thinner slab's, which had started from that too. The free atoms were slightly shaken. The outer ions' other fillings weren't searched, and one may lie lower.", "The slab is bare and stoichiometric. A learned potential (PET-OMat) chose its cut and starting positions, from which r²SCAN+U relaxed it, with its middle held. A reconstruction may have been missed.", "The remaining notes are on the crystal's structure and ground state.", "In our tests on oxides, the gap in r²SCAN with a U missed measured ones by 0.5 eV on average, and was about as often too wide as too narrow.", "r²SCAN+U can choose the wrong magnetic order, or give one to a crystal that really has none."], "structure": {"cell": {"a": 6.054, "b": 7.617, "c": 9.223}, "sites": [["Sr", "4a", 0.0264, 0.1358, 0.1675], ["Co", "4a", 0.2434, 0.2582, 0.5062], ["H", "4a", 0.0102, 0.9946, 0.4889], ["As", "4a", 0.0131, 0.6168, 0.6867], ["O", "4a", 0.0033, 0.104, 0.4344], ["O", "4a", 0.0088, 0.9408, 0.9284], ["O", "4a", 0.0673, 0.7876, 0.5751], ["O", "4a", 0.2293, 0.1414, 0.7224], ["O", "4a", 0.2377, 0.6053, 0.797]], "relaxed_in": "r²SCAN+U (U = 2.3 eV on Co)", "starting_structure": "a calculated one from the Materials Project", "slab": {"atoms": 108, "thickness_A": 22.9, "surface_cell": {"a": 6.05, "b": 9.22, "gamma": 90.0}}}, "values": {"surface_energy_J_per_m2": 0.68, "ionisation_energy_eV": 6.22, "electron_affinity_eV": 3.08, "gap_at_face_eV": 3.14, "tensile_surface_stress_averaged_over_directions_N_per_m": 0.2, "outer_atoms_move_out_from_slab_middle_A": {"O": -0.16}, "moment_within_spheres_of_topmost_atoms_μB": {"Co": 2.51}, "their_moment_within_spheres_in_the_crystal_μB": {"Co": 2.55}}, "ground_state": {"method": "r²SCAN+U", "program": "dft", "energy_above_hull_meV_per_atom": 0, "magnetic_order": "antiferromagnetic"}, "notes_on_the_results": {"notes": ["A calculation of the band edges in HSE06 failed."]}, "run_times": {"this_property": ["The learned potential PET-OMat, first guess at the structure, which DFT may not use (36 atoms): 11 s on 4 vCPUs (AMD EPYC).", "The learned potential PET-OMat, screening and relaxations of candidate slabs, 5 runs: from 10 s (at most 96 atoms) to 19 min (at most 200 atoms, 9 faces) on 16 vCPUs, summing to 30 min.", "r²SCAN+U relaxation in a fixed cell, 9 runs (spin-polarised): from 1.9 min (36 atoms, 36 k-points, 6 steps) to 11 min (180 atoms, 4 k-points, cell with vacuum, 7 steps) on 16 vCPUs (Intel Xeon), summing to 60 min.", "r²SCAN+U single point, 12 runs (spin-polarised): from 35 s (36 atoms, 36 k-points) to 13 min (180 atoms, 9 k-points, cell with vacuum) on 16 vCPUs (Intel Xeon), summing to 41 min.", "r²SCAN+U single point with band energies, 5 runs (spin-polarised): from 31 s (36 atoms, 18 k-points, bands at 1 k-point) to 20 min (180 atoms, 9 k-points, bands at 14 k-points, cell with vacuum) on 16 vCPUs (Intel Xeon), summing to 40 min.", "HSE06 single point with band energies (36 atoms, 18 k-points, bands at 3 k-points, spin-polarised): 5.8 min on 16 vCPUs (Intel Xeon).", "HSE06 single point, unfinished, 2 runs (72 atoms, 4 k-points, spin-polarised, cell with vacuum): 15 to 20 h each on 16 vCPUs (Intel Xeon).", "HSE06 single point (108 atoms, 4 k-points, spin-polarised, cell with vacuum): 7.0 h on 32 vCPUs (Intel Xeon).", "Together these used 832 vCPU-hours.", "These runs were for 3 cuts of its faces together."]}}